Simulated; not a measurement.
{"formula": "AgCu2PSe4", "space_group": "I-42m", "property": "point defect", "of": {"defect": "As on Se's site"}, "method": {"name": "HSE06 supercell at one k-point, with the atoms held where r²SCAN left them after a search in PBEsol, and corrected for its size", "program": "VASP 6.6.1, with our DFT code for the band gap and the permittivities, our DFT code for the step to the valence-band top, and pydefect 0.10.1 for the correction", "known_error": "Only two deep acceptors' levels were checked, which were 0.06 and 0.13 eV deeper than measured. Any check of this hybrid's levels against measurement, here or in the notes, used r²SCAN's step from the supercell's highest filled level to the valence-band top. None was repeated with the hybrid's own step, which is used here. That step is calculated in our DFT code, and is taken to be the same in VASP."}, "notes": ["Only the nearest neighbours are listed, so longer bonds may be left out.", "The remaining notes are on the crystal's structure and ground state.", "r²SCAN puts Cu's and Ag's filled d levels too high, so such a compound's gap is typically 0.6 to 1.1 eV too narrow, and can close."], "caution": "Some of these results are doubtful; see the notes after them.", "structure": {"cell": {"a": 5.788, "c": 10.389}, "sites": [["Ag", "2a", 0, 0, 0], ["Cu", "4d", 0, 0.5, 0.25], ["P", "2b", 0, 0, 0.5], ["Se", "8i", 0.2214, 0.2214, 0.3693]], "relaxed_in": "r²SCAN", "starting_structure": "a calculated one from the Alexandria database"}, "values": {"host_band_gap_eV": 1.25, "stable_charges": [0, -1], "transition_levels": [{"charges": "0/-1", "above_valence_band_eV": 0.58, "below_conduction_band_eV": 0.67}]}, "ground_state": {"method": "r²SCAN", "program": "our DFT code", "energy_above_hull_meV_per_atom": 0, "magnetic_order": "none"}, "notes_on_the_results": {"notes": ["Charges from +1 to −1 were calculated, in a supercell of 48 atoms whose images lie 10.5 Å apart. There, at one mean-value k-point, away from Γ, VASP relaxed six defect structures with PBEsol, and then, with r²SCAN, the best at each charge that the defect held. A relaxation stops, often at its first step in the second functional, once it is predicted to gain under 4 meV more in the first or 8 meV in the second, and that gain is counted. One that runs out of steps may have up to 50 meV left. The size correction (after Kumagai and Oba) uses a static permittivity of 12.1 to 12.3 by axis, from our DFT code's perturbation theory with r²SCAN. That functional gives this crystal a direct gap of only 0.53 eV, so the permittivity is a rough one, from a coarse k-mesh that avoids the points of high symmetry.", "VASP then ran HSE06 on two of the defect's structures and on the perfect cell, with the atoms held. Those are the states that were stable in r²SCAN or might become so, and the hybrid hasn't tested any other charge. The valence-band top is the perfect cell's highest level, moved by HSE06's own step from its k-point to the true top, and the gap of 1.3 eV is HSE06's by our DFT code. The step from the perfect cell's highest filled level to the valence-band top is 0.33 eV, by two HSE06 runs in our DFT code on r²SCAN's structures: the perfect supercell at its one k-point, and the crystal's own cell on a k-mesh. Having only one k-point shifts that level, usually downwards through the exact exchange, and counting the step from it cancels that error.", "As the Fermi level rises through the gap, the defect's charge goes from 0 to −1. (0/−1) lies 0.58 eV above the valence-band top and 0.67 eV below the conduction-band bottom. No positive state was found to be stable in the gap.", "Counting from the valence-band top, the study from r²SCAN's energies, in the same gap, has (0/−1) at 0.74 eV.", "At a charge of −1, it has 1 P at 2.24 Å, 2 Cu at 2.32 Å and 1 Ag at 2.52 Å, where Se had 1 P at 2.26 Å, 2 Cu at 2.40 Å and 1 Ag at 2.65 Å. At a charge of 0, with one unpaired electron, it has 1 P at 2.28 Å, 2 Cu at 2.32 Å and 1 Ag at 2.57 Å, where Se had 1 P at 2.26 Å, 2 Cu at 2.40 Å and 1 Ag at 2.65 Å."]}, "run_times": {"this_property": ["Our DFT code, r²SCAN single point (8 atoms, 75 k-points): 7 s on 4 vCPUs (AMD EPYC).", "Our DFT code, HSE06 single point with band energies (8 atoms, 5×5×5 k-mesh, bands at 4 k-points): 80 s on 16 vCPUs (AMD EPYC).", "Our DFT code, r²SCAN single point with band energies (8 atoms, 5×5×5 k-mesh, bands at 4 k-points): 10 s on 4 vCPUs (AMD EPYC).", "Our DFT code, r²SCAN DFPT permittivity and Born charges with their ground state (8 atoms, 75 k-points): 11 min on 4 vCPUs (AMD EPYC).", "Our DFT code, r²SCAN DFPT Γ-point phonons with their ground state (8 atoms, 75 k-points): 11 min on 16 vCPUs (AMD EPYC).", "pydefect, finite-size charge corrections, 11 runs: 2 to 3 s each on 4 vCPUs, summing to 28 s.", "Our DFT code, HSE06 single point of the perfect supercell for the step to the valence-band top (48 atoms, 1 k-point): 19 s on 16 vCPUs (Intel Xeon).", "Our DFT code, HSE06 single point with band edges for the step to the valence-band top (8 atoms, 125 k-points): 30 s on 16 vCPUs (Intel Xeon).", "Its runs, timed or not, include those on the perfect crystal, and the semilocal search for the defect's structures."]}}